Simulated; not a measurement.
{"formula": "RbZrCl5", "space_group": "C2/c", "property": "orbital make-up of the electronic states", "method": {"name": "r²SCAN+rVV10, with Löwdin's projections of the states", "program": "our DFT code", "known_error": "In our tests on 61 crystals, our DFT code and VASP agreed within 0.05 eV on a centre and 1 point on a share nine times in ten, but another choice of orbitals often changes a share by 10 to 60% of itself, and typically moves a centre by 0.1 eV, or by 0.3 for an early metal's d and 0.7 for a metal's p."}, "notes": ["Our DFT code projects the states on free atoms' orbitals, made orthogonal by Löwdin's method, and our own script averages over energy, so counts and shares are approximate.", "A shell's centre is the mean energy of the middle 80% of its filled states, over all its element's atoms, and its marks are the means around their 10% and 90% points. Its count includes its share of the bonds, so a formally empty shell has one too.", "Energies are from the valence-band top, and states are counted down to −17 eV. A shell may have gaps between its marks, so its centre is a mean and needn't be a level. Weight in a distant band can pull a mark far out, and the centre too.", "The shares of the highest filled and the lowest empty state are means over any states that are degenerate with them. Those within 0.3 eV can differ, since a flatter band nearby can outweigh that state.", "The rest of the states lies in shells that aren't named, such as most elements' outer s, or in no orbital, as between the atoms. Most metals' empty p shells aren't projected on, so their neighbours' counts and shares take in part of that weight.", "These states are calculated without spin–orbit coupling, which would split Rb 4p.", "The remaining notes are on the crystal's structure and ground state.", "The gap of a halide in r²SCAN+rVV10 is typically 25 to 35% too narrow, by our tests."], "caution": "The crystal's structure or ground state is in some doubt; see the notes after the results.", "structure": {"cell": {"a": 11.951, "b": 7.174, "c": 10.362, "beta": 114.46}, "sites": [["Rb", "4e", 0, 0.4982, 0.25], ["Zr", "4a", 0, 0, 0], ["Cl", "4e", 0, 0.0308, 0.25], ["Cl", "8f", 0.1277, 0.2782, 1.0486], ["Cl", "8f", 0.1781, 0.1986, 0.6027]], "relaxed_in": "r²SCAN+rVV10", "starting_structure": "a calculated one from the Alexandria database"}, "values": {"filled_shells": {"Rb 4p": {"electrons_per_atom": 6.0, "centre_eV": -8.56, "lower_mark_eV": -8.6, "upper_mark_eV": -8.5}, "Zr 4d": {"electrons_per_atom": 2.4, "centre_eV": null, "lower_mark_eV": null, "upper_mark_eV": -1.2}, "Cl 3p": {"electrons_per_atom": 5.4, "centre_eV": -1.48, "lower_mark_eV": -3.0, "upper_mark_eV": -0.3}}, "shares_within_0.3_eV_of_the_valence_band_top_percent": {"Cl 3p": 98, "Zr 4d": 1, "the rest": 1}, "shares_within_0.3_eV_of_the_conduction_band_bottom_percent": {"Zr 4d": 80, "Cl 3p": 17, "the rest": 3}, "shares_of_the_highest_filled_state_percent": {"Cl 3p": 99, "Zr 4d": 1, "the rest": 1}, "shares_of_the_lowest_empty_state_percent": {"Zr 4d": 82, "Cl 3p": 15, "the rest": 3}}, "ground_state": {"method": "r²SCAN+rVV10", "program": "our DFT code", "energy_above_hull_meV_per_atom": 73, "magnetic_order": "none"}, "notes_on_the_results": {"notes": ["Part of Zr 4d lies far down, among the s bands, which pull its lower mark down to −11.9 eV, and can pull its centre too, which comes out at −3.23 eV, so neither is given as a value.", "The highest energy at which Rb 4p holds most of the states is −8.52 eV, and the next band begins 4.20 eV above that.", "The remaining notes are on the crystal's structure and ground state.", "The crystal's relaxation moved far from the starting structure."]}, "run_times": {"this_property": ["Our DFT code, r²SCAN+rVV10 single point with density of states (14 atoms, 5×5×5 k-mesh, 10×10×10 k-mesh for the density of states): 71 s on 16 vCPUs (Intel Xeon)."]}}